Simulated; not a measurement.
{"material": "amorphous SiO₂/largely crystalline HfO₂ with an oxide layer of 75% Tb and 25% Sc", "family": "dipole layers between amorphous silica and largely crystalline hafnia", "design": {"dopant": "Sc", "codopant": "Tb", "share": 75}, "added_cations_1e14_per_cm2": {"Sc": 1.81, "Tb": 5.44}, "method": "Learned potentials made this structure. NEP89 quenched the two films, and PET-MAD relaxed them, and then, with every mass set to 25 u, melted the middle of the stack at 5000 K, held it at 3200 K for 4.5 ps, cooled it to 1400 K in 9 ps and then to 100 K, and relaxed it. r²SCAN in our DFT code at 500 eV (PAW, Γ point, dipole correction) then relaxed it for up to 12 steps, towards 0.12 eV/Å. Atoms tagged 0 stayed where the potentials put them, and those tagged 2 moved as one body. The undoped stacks' and crystalline oxides' values were calculated beforehand in our DFT code, with the same PAW files. A threshold shift is the vacuum step of a blank, which is the same stack with a layer of HfO₂, less this stack's. The learned potential is poor for open 4f shells, so it melted Y in place of Tb, and only the DFT relaxation tells the two apart. There Tb is trivalent, with its 4f electrons held in the core, so their levels are left out of the gap.", "check_against_measurements": "This method missed its check: for six elements, differences between mean shifts were 0.32 V off, where 0.25 was allowed and predicting no change gives 0.44. That supports a large change's direction, and not its size. The other quantities are unchecked. Measured with Sc alone, in other stacks: −0.05 V for a whole film of its oxide, with fixed charge taken out (Adachi et al., ECS Transactions 11(4), 157, 2007). No measured shift was compared for Tb.", "limits": "There is no silicon channel, gate metal or fixed charge, and the layer was put at the interface by hand. The potentials have no explicit long-range electrostatics. PET-MAD's energies favour large dipoles more than r²SCAN's do, so it probably exaggerates differences between layers. The slab's free faces can set its gap. The melt's height is fixed by an assumed volume for each oxide, which the added thickness mostly repeats.", "note": "This is one small glass. Its step scatters from glass to glass by 0.6 to 1.2 V, depending on the layer, so only the mean of many is a prediction. A state's shares are as our DFT code divides it among the atoms, and another division would give other shares.", "caution": "Some of these results are doubtful; see the notes after them.", "zero_of_the_shifts": "The blank only adds HfO₂ to HfO₂, which should shift nothing, yet its vacuum step lies 0.26 ± 0.05 V from that of the stack with no layer, for an unknown cause. So the zero of these shifts is unsure by about that much, and those from the blank were mostly more negative than the measured ones. This layer's mean shift is negative from the blank and positive from the stack with no layer, so the calculation doesn't show which way it moves a threshold.", "threshold_shift_of_all_cells_V": {"mean": -0.254, "standard_error": 0.078, "cells": 127, "mean_from_the_stack_with_no_layer": 0.014}, "r2SCAN": {"vacuum_step_hafnia_less_silica_eV": -1.2, "slab_gap_eV": 3.735, "highest_filled_state_shares": {"O": 0.92, "Si": 0.0, "Hf": 0.01, "Tb": 0.07, "Sc": 0.0}, "lowest_empty_state_shares": {"O": 0.4, "Si": 0.0, "Hf": 0.6, "Tb": 0.0, "Sc": 0.0}, "threshold_shift_V": -0.44, "largest_force_left_eV_per_angstrom": 0.1, "dopants": {"Sc": {"effective_coordination_number": 5.19, "oxygen_bond_angstrom": 2.078, "share_of_its_oxygens_on_Si": 0.5, "share_of_its_oxygens_on_Hf": 0.5}, "Tb": {"effective_coordination_number": 4.76, "oxygen_bond_angstrom": 2.243, "share_of_its_oxygens_on_Si": 0.48, "share_of_its_oxygens_on_Hf": 0.48}}, "Si_O_Si_bridges": 41, "oxygens_on_one_Si": 14, "O_O_bonds": 0}, "HSE06_on_that_structure": {"vacuum_step_hafnia_less_silica_eV": -1.343, "slab_gap_eV": 4.694}, "structure_from_the_learned_potentials": {"cell_angstrom": [10.5, 10.5, 29.0], "elements": "O O Si O Si O Si O O O O Si O Si O O Si O O O O O O Si O O O O Si O O O Si Si Si O O Si O O Si O Si O O Si Si O O Si O Si Si O Si Si O O O O O O O O O O O Si O O Si Si O O Hf Hf O O O Hf Hf O O O O Hf Hf O Hf O Hf Hf O O O O O O O Hf Hf O O O O O O O O O Hf Hf O O O Hf Hf O O Hf O Hf O O O O Hf O Hf Hf O Hf Hf O O O O O Hf O Hf O O O Tb Tb Sc O O O Tb O O Tb O O O O O Sc O O Tb Tb", "tags": "00001100111011010101000000110000100001011011001110101111010001100100101011122122111212212221211121221111211112211212122221222111222112221212122111111111111111111111", "positions_angstrom": [[2.664, 7.051, 7.4], [5.564, 3.476, 7.871], [6.219, 0.589, 6.901], [2.446, 10.055, 8.811], [1.821, 2.187, 16.145], [8.415, 9.388, 11.421], [6.163, 3.412, 6.37], [1.375, 8.033, 5.367], [6.534, 10.099, 13.149], [6.694, 6.478, 9.986], [10.431, 7.198, 12.156], [8.824, 4.387, 7.188], [4.662, 6.114, 11.825], [6.041, 3.296, 11.267], [7.292, 1.156, 8.013], [0.92, 5.356, 10.606], [5.41, 6.345, 5.877], [4.129, 7.266, 9.628], [6.736, 7.254, 5.568], [0.269, 9.865, 10.219], [0.376, 8.959, 7.618], [8.032, 5.595, 7.868], [9.531, 3.603, 8.429], [0.558, 3.048, 8.451], [3.46, 4.846, 8.449], [6.916, 9.828, 6.166], [5.293, 2.636, 12.551], [7.056, 2.743, 10.173], [0.179, 8.973, 6.02], [4.008, 6.889, 5.183], [3.392, 2.081, 8.471], [5.607, 4.732, 5.553], [0.661, 3.892, 11.296], [7.649, 8.38, 6.358], [3.836, 6.4, 8.327], [9.908, 4.815, 6.048], [5.872, 1.86, 5.904], [9.577, 0.02, 11.066], [5.21, 6.528, 7.476], [1.287, 7.695, 9.716], [4.678, 1.72, 16.385], [7.77, 8.082, 7.969], [5.305, 7.053, 10.739], [9.236, 6.752, 9.932], [9.162, 8.438, 5.721], [3.307, 0.58, 7.849], [7.914, 6.779, 8.948], [4.565, 1.632, 18.055], [10.454, 6.753, 15.748], [0.934, 4.253, 5.942], [1.494, 3.773, 16.113], [4.21, 3.451, 8.735], [7.415, 1.272, 9.619], [6.448, 0.272, 10.454], [1.11, 9.171, 9.048], [6.793, 9.69, 11.65], [0.987, 2.714, 5.321], [4.663, 3.608, 10.333], [1.383, 4.032, 7.472], [1.86, 5.415, 5.309], [4.829, 0.07, 7.597], [0.972, 2.914, 10.001], [8.946, 1.057, 9.999], [2.594, 0.757, 6.394], [7.766, 3.491, 6.389], [9.129, 10.098, 14.811], [0.278, 0.039, 5.513], [2.464, 6.873, 5.78], [5.842, 8.438, 11.323], [0.528, 1.597, 7.702], [0.262, 6.835, 10.614], [1.073, 1.298, 6.172], [0.555, 1.488, 15.437], [1.982, 1.981, 17.774], [8.892, 5.458, 19.613], [2.45, 8.748, 23.396], [0.979, 8.751, 22.003], [5.553, 3.108, 16.35], [8.95, 8.759, 21.796], [2.452, 1.746, 23.396], [9.175, 8.786, 19.699], [9.918, 1.767, 17.954], [6.999, 4.925, 19.171], [1.304, 10.499, 23.817], [8.423, 7.106, 14.18], [2.451, 5.244, 23.394], [10.367, 3.497, 22.281], [4.564, 5.241, 18.115], [7.704, 5.249, 23.38], [3.749, 6.996, 23.766], [5.114, 6.998, 22.29], [3.231, 1.647, 19.671], [3.747, 10.497, 23.771], [7.73, 10.24, 19.655], [9.568, 4.988, 17.785], [10.099, 8.987, 18.003], [8.95, 1.748, 21.798], [7.122, 2.038, 18.784], [0.982, 5.246, 21.998], [5.111, 10.498, 22.293], [3.189, 5.441, 19.664], [7.858, 10.36, 17.004], [4.871, 6.895, 20.171], [2.147, 3.464, 19.835], [3.696, 8.752, 21.81], [6.94, 6.322, 16.689], [10.159, 6.966, 20.165], [4.743, 3.382, 20.104], [1.827, 5.299, 18.145], [6.226, 8.749, 21.997], [5.115, 3.497, 22.29], [0.719, 3.616, 18.291], [9.858, 3.534, 20.017], [6.228, 1.746, 22.004], [1.689, 3.58, 12.486], [10.369, 6.998, 22.279], [3.776, 8.854, 19.739], [9.001, 7.001, 23.748], [6.558, 10.496, 23.815], [7.703, 8.749, 23.382], [8.954, 5.25, 21.795], [6.079, 6.812, 18.39], [1.304, 3.498, 23.817], [8.999, 0.001, 23.759], [3.7, 1.745, 21.81], [4.959, 0.126, 20.148], [9.974, 10.488, 16.605], [8.365, 4.466, 14.459], [7.705, 1.747, 23.386], [10.366, 0.001, 22.283], [3.748, 3.494, 23.766], [6.312, 0.079, 18.262], [8.926, 1.536, 19.652], [6.228, 5.249, 21.996], [6.559, 3.502, 23.811], [1.306, 6.995, 23.812], [2.495, 7.362, 19.364], [8.998, 3.5, 23.752], [8.675, 5.902, 15.805], [3.7, 5.244, 21.81], [5.833, 3.511, 18.47], [0.982, 1.749, 22.001], [6.56, 7.0, 23.81], [10.18, 0.05, 20.236], [8.504, 5.755, 12.478], [1.308, 7.582, 17.272], [6.369, 3.581, 14.153], [5.51, 0.388, 16.143], [7.602, 1.977, 14.377], [10.084, 0.735, 12.392], [10.285, 8.349, 14.172], [2.49, 10.332, 19.463], [0.894, 9.287, 15.846], [3.383, 5.127, 16.144], [7.802, 7.309, 19.253], [6.809, 4.451, 12.127], [9.694, 3.874, 12.001], [3.012, 7.083, 16.162], [3.302, 1.835, 15.553], [7.192, 0.124, 14.895], [4.568, 4.564, 14.386], [5.308, 8.736, 18.274], [3.701, 4.339, 12.478], [9.678, 2.311, 13.752]]}, "structure_after_r2SCAN": {"cell_angstrom": [10.5, 10.5, 29.0], "elements": "O O Si O Si O Si O O O O Si O Si O O Si O O O O O O Si O O O O Si O O O Si Si Si O O Si O O Si O Si O O Si Si O O Si O Si Si O Si Si O O O O O O O O O O O Si O O Si Si O O Hf Hf O O O Hf Hf O O O O Hf Hf O Hf O Hf Hf O O O O O O O Hf Hf O O O O O O O O O Hf Hf O O O Hf Hf O O Hf O Hf O O O O Hf O Hf Hf O Hf Hf O O O O O Hf O Hf O O O Tb Tb Sc O O O Tb O O Tb O O O O O Sc O O Tb Tb", "tags": "00001100111011010101000000110000100001011011001110101111010001100100101011122122111212212221211121221111211112211212122221222111222112221212122111111111111111111111", "positions_angstrom": [[2.664, 7.051, 7.4], [5.564, 3.476, 7.871], [6.219, 0.589, 6.901], [2.446, 10.055, 8.811], [1.78, 2.448, 15.968], [8.42, 9.423, 11.433], [6.163, 3.412, 6.37], [1.375, 8.033, 5.367], [6.484, 10.221, 13.093], [6.757, 6.518, 10.024], [10.477, 7.226, 12.088], [8.824, 4.387, 7.188], [4.612, 6.12, 11.741], [6.036, 3.321, 11.256], [7.292, 1.156, 8.013], [1.048, 5.378, 10.587], [5.41, 6.345, 5.877], [4.174, 7.331, 9.578], [6.736, 7.254, 5.568], [0.262, 9.843, 10.216], [0.376, 8.959, 7.618], [8.032, 5.595, 7.868], [9.531, 3.603, 8.429], [0.558, 3.048, 8.451], [3.46, 4.846, 8.449], [6.916, 9.828, 6.166], [5.294, 2.679, 12.549], [7.056, 2.743, 10.179], [0.179, 8.973, 6.02], [4.008, 6.889, 5.183], [3.392, 2.081, 8.471], [5.607, 4.732, 5.553], [0.649, 3.934, 11.256], [7.649, 8.38, 6.358], [3.836, 6.4, 8.327], [9.908, 4.815, 6.048], [5.872, 1.86, 5.904], [9.587, 0.044, 11.047], [5.21, 6.528, 7.476], [1.347, 7.708, 9.686], [4.652, 1.992, 16.236], [7.77, 8.082, 7.969], [5.313, 7.082, 10.719], [9.301, 6.733, 9.88], [9.162, 8.438, 5.721], [3.307, 0.58, 7.849], [7.947, 6.784, 8.939], [4.506, 1.938, 17.895], [10.42, 6.994, 15.574], [0.934, 4.253, 5.942], [1.389, 4.016, 15.916], [4.21, 3.451, 8.735], [7.421, 1.283, 9.61], [6.45, 0.264, 10.409], [1.115, 9.177, 9.039], [6.789, 9.722, 11.634], [0.987, 2.714, 5.321], [4.656, 3.594, 10.32], [1.383, 4.032, 7.472], [1.86, 5.415, 5.309], [4.829, 0.07, 7.597], [0.985, 2.929, 9.994], [8.957, 1.068, 9.972], [2.594, 0.757, 6.394], [7.766, 3.491, 6.389], [9.082, 10.261, 14.711], [0.278, 0.039, 5.513], [2.464, 6.873, 5.78], [5.868, 8.439, 11.35], [0.528, 1.597, 7.702], [0.332, 6.834, 10.571], [1.073, 1.298, 6.172], [0.548, 1.681, 15.277], [1.935, 2.239, 17.593], [8.844, 5.737, 19.445], [2.37, 9.024, 23.221], [0.9, 9.027, 21.827], [5.585, 3.341, 16.202], [8.871, 9.035, 21.62], [2.372, 2.022, 23.22], [9.126, 9.054, 19.526], [9.868, 2.041, 17.782], [6.958, 5.197, 19.011], [1.225, 10.775, 23.641], [8.39, 7.302, 13.993], [2.371, 5.52, 23.218], [10.288, 3.773, 22.105], [4.543, 5.502, 17.92], [7.625, 5.526, 23.205], [3.669, 7.273, 23.591], [5.034, 7.274, 22.115], [3.165, 1.909, 19.5], [3.668, 10.773, 23.596], [7.676, 10.501, 19.5], [9.543, 5.265, 17.627], [10.058, 9.218, 17.836], [8.871, 2.024, 21.623], [7.066, 2.306, 18.651], [0.903, 5.523, 21.822], [5.032, 10.774, 22.118], [3.165, 5.678, 19.482], [7.816, 10.618, 16.884], [4.83, 7.158, 19.997], [2.077, 3.717, 19.665], [3.617, 9.028, 21.635], [6.934, 6.612, 16.526], [10.112, 7.241, 19.996], [4.674, 3.689, 19.932], [1.829, 5.529, 17.943], [6.147, 9.025, 21.822], [5.035, 3.773, 22.114], [0.659, 3.879, 18.12], [9.802, 3.804, 19.847], [6.149, 2.022, 21.828], [1.569, 3.564, 12.52], [10.29, 7.274, 22.104], [3.726, 9.114, 19.56], [8.922, 7.278, 23.573], [6.478, 10.772, 23.64], [7.624, 9.026, 23.206], [8.875, 5.526, 21.62], [6.046, 7.084, 18.214], [1.224, 3.774, 23.642], [8.92, 0.277, 23.583], [3.621, 2.021, 21.634], [4.889, 0.404, 19.976], [9.964, 10.704, 16.449], [8.355, 4.66, 14.332], [7.626, 2.023, 23.211], [10.286, 0.277, 22.108], [3.669, 3.77, 23.59], [6.267, 0.352, 18.126], [8.877, 1.806, 19.478], [6.149, 5.526, 21.82], [6.48, 3.778, 23.636], [1.227, 7.272, 23.636], [2.466, 7.605, 19.195], [8.919, 3.776, 23.576], [8.647, 6.143, 15.621], [3.621, 5.52, 21.634], [5.797, 3.786, 18.315], [0.903, 2.025, 21.826], [6.48, 7.276, 23.634], [10.125, 0.321, 20.058], [8.448, 5.921, 12.306], [1.283, 7.814, 17.107], [6.377, 3.753, 14.082], [5.449, 0.64, 16.008], [7.615, 2.144, 14.27], [10.113, 0.777, 12.352], [10.28, 8.568, 13.991], [2.443, 10.591, 19.264], [0.889, 9.527, 15.691], [3.332, 5.357, 15.977], [7.756, 7.578, 19.09], [6.788, 4.509, 12.062], [9.641, 3.999, 11.845], [2.984, 7.324, 15.953], [3.285, 2.154, 15.393], [7.153, 0.306, 14.814], [4.55, 4.729, 14.247], [5.276, 9.005, 18.12], [3.635, 4.331, 12.403], [9.684, 2.48, 13.621]]}, "notes_on_the_results": {"known_limit": "Where our DFT code holds a lanthanide's 4f shell in the core, it uses pslibrary's PAW files with an added f projector. That projector was set by agreement with VASP, so a repeat in VASP isn't wholly independent. "}, "run_times": ["melt and quench of 2 cells with the learned potential PET-MAD, 64 runs (164 atoms): 1,965 to 4,419 s each on 4 vCPUs (AMD EPYC, Intel Xeon).", "r²SCAN relaxation in our DFT code, 128 runs (164 atoms): 109 to 863 s each on 16 vCPUs (AMD EPYC, Intel Xeon).", "HSE06 single point in our DFT code, 4 runs (164 atoms): 542 to 845 s each on 16 vCPUs (AMD EPYC, Intel Xeon)."]}